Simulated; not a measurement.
{"formula": "Cd4Te3Se", "space_group": "R3m", "property": "refractive index and optical absorption", "method": {"name": "r²SCAN+rVV10 by independent particles, moved to HSE06's gap, without excitons, local fields, phonons or spin–orbit coupling", "program": "dft", "known_error": "In our tests on 54 crystals with direct gaps over 1.2 eV, it missed the refractive index measured below the gap by 3% on average, while Abbe numbers were about a quarter too high, and absorption near the edge was often only half the measured."}, "notes": ["If p, d or f levels of Te form a band edge, spin–orbit coupling mixes them, which can shrink the spread between polarisations.", "The onsets share the error of HSE06's gap. In our tests on 150 semiconductors to which it gave 1 to 4 eV, HSE06 missed the measured gap by 0.3 eV on average, and was up to about 1 eV too narrow in ionic ones.", "The remaining notes are on the crystal's structure and ground state.", "Without spin–orbit coupling, a narrow gap in r²SCAN+rVV10 of a compound of Sb, Te, Hg or Tl can be too wide as well as too narrow.", "With spin–orbit coupling a gap in r²SCAN+rVV10 is usually too narrow, so it needn't be nearer the real one than the gap without."], "caution": "Some of these results are doubtful; see the notes after them.", "values": {"refractive_index_at_long_wavelengths": 2.65, "electronic_permittivity": 7.04, "refractive_index_at_589_nm": 2.86, "refractive_index_at_589_nm_by_polarisation": {"across c": 2.85, "along c": 2.88}, "birefringence_at_long_wavelengths": 0.017, "birefringence_at_589_nm": 0.028, "abbe_number": null, "onset_of_direct_absorption_at_1_per_μm_eV": 1.28, "onset_above_band_gap_eV": 0.09, "onset_of_direct_absorption_at_10_per_μm_eV": 2.74, "direct_absorption_at_589_nm_per_μm": 4.1, "efficiency_of_an_ideal_solar_cell_0.5_μm_thick_by_direct_absorption_percent": 29.7}, "structure": {"cell": {"a": 4.536, "c": 44.43}, "sites": [["Cd", "3a", 0, 0, 0], ["Cd", "3a", 0, 0, 0.2473], ["Cd", "3a", 0, 0, 0.4948], ["Cd", "3a", 0, 0, 0.7424], ["Te", "3a", 0, 0, 0.184], ["Te", "3a", 0, 0, 0.4315], ["Te", "3a", 0, 0, 0.9364], ["Se", "3a", 0, 0, 0.6829]], "relaxed_in": "r²SCAN+rVV10", "starting_structure": "a calculated one from the Alexandria database"}, "ground_state": {"method": "r²SCAN+rVV10", "program": "dft", "energy_above_hull_meV_per_atom": 14, "magnetic_order": "none"}, "notes_on_the_results": {"notes": ["Every transition is moved up by 0.41 eV, which makes the least direct gap 1.19 eV, as in HSE06. That is also its band gap.", "The transition across r²SCAN+rVV10's least direct gap, at Γ, is allowed: its Kane energy 2|p|²/m is 3.87 eV, as a mean over polarisations (5.8 across c and 0.00 along c). That is summed over the 2 transitions within about 0.03 eV of the lowest.", "Some polarisation reaches 1 per μm at 1.23 eV, and at 1.40 eV all of them do, a spread of 0.17 eV. By axis, it is first reached at 1.23 eV across c and 1.40 eV along c.", "Up to 8 eV, the mean ε₂, smoothed, has peaks of 15 at 5.3 eV and 7.9 at 6.7 eV.", "Light of 589 nm lies above the direct gap, so the index there is the real part of a complex one, which we haven't tested and which can change fast with the wavelength. The mean index rises by 0.2824 from 656 to 486 nm, for an Abbe number of 6.6, which doesn't count, since the crystal absorbs at or near those wavelengths.", "Sunlight (AM1.5G) offers 40.4 mA/cm² above the band gap of 1.19 eV, of which a film 500 nm thick on a mirror, with no reflection at its front, absorbs 36.0. With only the radiative loss of a perfect absorber with that gap, a film's efficiency would be 29.7%.", "Spin–orbit coupling, which is left out, narrows the least direct gap by 0.29 eV, and may move the onsets by as much. The absorption at 589 nm could then be much stronger.", "The remaining notes are on the crystal's structure and ground state.", "Another structure of this formula, one from the Materials Project in space group Pmm2, lies 6 meV per atom below the crystal."]}, "run_times": {"this_property": ["HSE06 single point (8 atoms, 100 k-points): 27 s on 16 vCPUs (AMD EPYC).", "r²SCAN+rVV10 single point with independent-particle optics, 2 runs (8 atoms, 128 k-points): 34 s (1 k-point for the optics, 14 empty bands) and 13 min (46 empty bands) on 4 vCPUs (AMD EPYC).", "Together these used 63 vCPU-minutes."]}}